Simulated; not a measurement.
{"formula": "K3BN2", "space_group": "R-3c", "property": "electric field gradients and quadrupole couplings", "method": {"name": "r²SCAN", "program": "dft", "known_error": "In our tests on 74 crystals, 83 quadrupole couplings of various elements lay typically 10% from the measured ones, and within 25% four times in five, though small ones can be far off."}, "notes": ["The gradients are for atoms at rest. Vzz is the tensor's principal value of largest size. A coupling is the size of eQVzz/h, for the isotope's tabulated quadrupole moment Q (Stone, IAEA, INDC(NDS)-0833, 2021).", "The remaining notes are on the crystal's structure and ground state.", "The gap in r²SCAN is typically 20 to 30% too narrow, by our tests."], "structure": {"cell": {"a": 7.702, "c": 13.379}, "sites": [["K", "18e", 0.2676, 0, 0.25], ["B", "6b", 0, 0, 0], ["N", "12c", 0, 0, 0.101]], "relaxed_in": "r²SCAN", "starting_structure": "a calculated one from the Alexandria database"}, "values": {"sites": {"K": {"Vzz_1e21_V_per_m2": -2.38, "asymmetry": 0.52, "isotope": "39K", "quadrupole_coupling_size_MHz": 3.47, "highest_NQR_line_MHz": 1.81}, "B": {"Vzz_1e21_V_per_m2": -3.42, "asymmetry": 0.0, "Vzz_axis": "along c (towards a neighbouring N)", "isotope": "11B", "quadrupole_coupling_size_MHz": 3.36, "highest_NQR_line_MHz": 1.68}, "N": {"Vzz_1e21_V_per_m2": -1.25, "asymmetry": 0.0, "isotope": "14N", "quadrupole_coupling_size_MHz": 0.616, "highest_NQR_line_MHz": 0.462}}}, "ground_state": {"method": "r²SCAN", "program": "dft", "energy_above_hull_meV_per_atom": 0, "magnetic_order": "none"}, "notes_on_the_results": {"notes": ["By Löwdin's projections, B's p orbital along the axis of Vzz holds 0.80 electrons, and the two across it 0.78 each on average. These counts move charge from anions to cations, so they compare only between sites with like neighbours, and to about 0.03 electron. In our tests an imbalance of under 0.2 electron followed the gradient poorly."]}, "run_times": {"this_property": ["r²SCAN single point with electric field gradients (12 atoms, 175 k-points): 10 s on 4 vCPUs (Intel Xeon).", "r²SCAN single point (12 atoms, 175 k-points): 13 s on 4 vCPUs (Intel Xeon).", "Together these used 92 vCPU-seconds."]}}